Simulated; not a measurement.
{"formula": "Bi3Al5S12", "space_group": "Ia-3d", "property": "band gap", "method": {"name": "HSE06, without phonons or spin–orbit coupling, but for the values that name the coupling", "program": "dft", "known_error": "In our tests on 56 compounds of Tl, Pb or Bi, HSE06 without spin–orbit coupling missed the measured gap by 0.5 eV on average, and was usually too wide."}, "notes": ["HSE06's band edges were sought on its k-mesh, at points where the ground state's bands lie at or near their edges, and where its own levels pointed to a narrower gap. So a place that symmetry doesn't fix is usually taken from those bands, and is only rough.", "The change that spin–orbit coupling makes to the gap is from HSE06 made self-consistent with it.", "HSE06's band edges weren't searched for again with the coupling, so its gap with that may really be narrower.", "In our tests on 16 gaps under 4 eV, HSE06 with the coupling was 0.2 eV narrower than measured on average, and it can be 1 eV narrower in an ionic crystal.", "Coordinates of k are in the reciprocal axes of the conventional cell."], "caution": "The crystal's structure or ground state is in some doubt; see the notes after the results.", "values": {"band_gap_eV": 2.82, "gap_type": "indirect", "valence_top_at": "near k = (0.25, 0.25, 0.08)", "conduction_bottom_at": "H", "least_direct_gap_eV": 2.88, "least_direct_gap_at": "H", "band_gap_with_spin_orbit_eV": 2.21, "gap_type_with_spin_orbit": "direct, or nearly so", "least_direct_gap_with_spin_orbit_eV": 2.21}, "structure": {"cell": {"a": 15.046}, "sites": [["Bi", "24c", 0.125, 0, 0.25], ["Al", "16a", 0, 0, 0], ["Al", "24d", 0.375, 0, 0.25], ["S", "96h", 0.0302, 0.0551, 0.6482]], "relaxed_in": "r²SCAN", "starting_structure": "a calculated one from the Alexandria database"}, "ground_state": {"method": "r²SCAN", "program": "dft", "energy_above_hull_meV_per_atom": 24, "band_gap_eV": 2.39, "band_gap_with_spin_orbit_eV": 1.83, "magnetic_order": "none"}, "notes_on_the_results": {"notes": ["The remaining notes are on the crystal's structure and ground state.", "The ground state's band edges weren't searched for again with spin–orbit coupling, so its gap with that may be too wide."]}, "run_times": {"this_property": ["HSE06 single point with band energies, 2 runs (80 atoms, 2×2×2 k-mesh): 45 s (bands at 1 k-point) and 1.9 min (bands at 2 k-points) on 32 vCPUs.", "HSE06+SOC single point with band energies (80 atoms, 2×2×2 k-mesh, bands at 2 k-points): 6.5 min on 32 vCPUs (AMD EPYC).", "Together these used 4.9 vCPU-hours."]}}